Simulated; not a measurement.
{"formula": "BaAg3In2", "space_group": "Cmcm", "property": "orbital make-up of the electronic states", "method": {"name": "r²SCAN, with Löwdin's projections of the states", "program": "our DFT code", "known_error": "In our tests on 61 crystals, our DFT code and VASP agreed within 0.05 eV on a centre and 1 point on a share nine times in ten, but another choice of orbitals often changes a share by 10 to 60% of itself, and typically moves a centre by 0.1 eV, or by 0.3 for an early metal's d and 0.7 for a metal's p."}, "notes": ["Our DFT code projects the states on free atoms' orbitals, made orthogonal by Löwdin's method, and our own script averages over energy, so counts and shares are approximate.", "A shell's centre is the mean energy of the middle 80% of its filled states, over all its element's atoms, and its marks are the means around their 10% and 90% points. Its count includes its share of the bonds, so a formally empty shell has one too.", "Energies are from the Fermi level, and states are counted down to −12 eV, or −17 for Ba 5p, In 5s and In 5p. A shell may have gaps between its marks, so its centre is a mean and needn't be a level. Weight in a distant band can pull a mark far out, and the centre too.", "Densities of states are of both spins, and are converged to about 5%, except beside narrow peaks and in dips. Those at the Fermi level are averaged over about 0.1 eV, so beside a steep edge they take in its tail.", "The rest of the states lies in shells that aren't named, such as most elements' outer s, or in no orbital, as between the atoms. Most metals' empty p shells aren't projected on, so their neighbours' counts and shares take in part of that weight.", "The empty d shell of Ba is projected on for the shares, and not for the counts.", "The d shell of Ba is wide enough to take in part of the neighbours' states, so its weight at the Fermi level can be too high.", "These states are calculated without spin–orbit coupling, which would split Ba 5p and In 5p."], "structure": {"cell": {"a": 11.08, "b": 9.271, "c": 5.975}, "sites": [["Ba", "4c", 0, 0.1889, 0.25], ["Ag", "4c", 0, 0.5672, 0.25], ["Ag", "8g", 0.1867, 0.7725, 0.25], ["In", "8e", 0.285, 0, 0]], "relaxed_in": "r²SCAN", "starting_structure": "a calculated one from the Alexandria database"}, "values": {"filled_shells": {"Ba 5p": {"electrons_per_atom": 6.0, "centre_eV": -14.26, "lower_mark_eV": -14.3, "upper_mark_eV": -14.2}, "Ag 4d": {"electrons_per_atom": 9.8, "centre_eV": -5.07, "lower_mark_eV": -5.8, "upper_mark_eV": -4.3}, "In 5s": {"electrons_per_atom": 1.3, "centre_eV": -5.9, "lower_mark_eV": -8.3, "upper_mark_eV": -1.5}, "In 5p": {"electrons_per_atom": 2.7, "centre_eV": -2.73, "lower_mark_eV": -6.6, "upper_mark_eV": -0.4}}, "states_at_the_fermi_level_per_eV_per_atom": 0.51, "mean_states_per_eV_per_atom_in_ranges_from_the_fermi_level": {"−1.5 to 0 eV": 0.37, "−0.3 to 0 eV": 0.45, "0 to 0.3 eV": 0.46, "0 to 1.5 eV": 0.37}, "shares_at_the_fermi_level_percent": {"In 5p": 40, "Ba 5d": 29, "Ag 4d": 6, "In 5s": 5, "the rest": 20}, "states_at_the_fermi_level_per_eV_per_atom_of_its_element": {"Ba 5d": 0.91, "Ag 4d": 0.058, "In 5s": 0.073, "In 5p": 0.62}}, "ground_state": {"method": "r²SCAN", "program": "our DFT code", "energy_above_hull_meV_per_atom": 49, "magnetic_order": "none"}, "notes_on_the_results": {"notes": ["Within 1.5 eV of the Fermi level the density of states, per eV and atom and averaged over about 0.1 eV, is highest (0.51) at the Fermi level. It stays above half of that from −1.13 to +1.18 eV. Within 1.5 eV of the Fermi level it is lowest (0.21) at +1.40 eV."]}, "run_times": {"this_property": ["Our DFT code, r²SCAN single point with density of states, 2 runs (12 atoms, 150 k-points, 1,100-point k-mesh for the density of states): 47 to 83 s each on 16 vCPUs (AMD EPYC).", "Of these, the runs added for the analysis of the shells (methods run: r²SCAN) used 22 vCPU-minutes.", "Of these, the runs added for the analysis of the Fermi level (methods run: r²SCAN) used 13 vCPU-minutes.", "A calculation may also rest on runs that weren't added for it."]}}